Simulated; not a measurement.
{"formula": "Zr4Te5Se", "space_group": "C2/m", "property": "Bader charges", "method": {"name": "r²SCAN+rVV10, with Bader's analysis of the density", "program": "our DFT code", "known_error": "In our tests on over 100 crystals, our DFT code's and VASP's mean charges of an element differed by 0.01 e in the median, and by about 0.3 e at most, in perchlorates, where our DFT code's match a calculation with all the electrons."}, "notes": ["Sites are numbered by element in the order of the structure's list, and are given only where an element's atoms differ by 0.05 e or more.", "A Bader charge is not an oxidation state: in a salt it's usually smaller, and in an alloy it also counts how the atoms share the space.", "Our own script averages the atoms' charges, and gives any maximum of the density on a bond between two like atoms of a non-metal or metalloid to those atoms.", "Electrons between the atoms, as in an electride, count as an atom's unless the density has a maximum there.", "The values leave out spin–orbit coupling."], "structure": {"cell": {"a": 17.542, "b": 3.952, "c": 8.027, "beta": 102.26}, "sites": [["Zr", "4i", 0.1532, 0, 0.5735], ["Zr", "4i", 0.4994, 0, 0.7227], ["Te", "2a", 0, 0, 0], ["Te", "4i", 0.3283, 0, 0.6844], ["Te", "4i", 0.3337, 0, 0.16], ["Se", "2c", 0, 0, 0.5]], "relaxed_in": "r²SCAN+rVV10", "starting_structure": "a calculated one from the Alexandria database"}, "values": {"mean_charges_e": {"Zr": 1.63, "Te": -0.95, "Se": -1.73}, "charges_of_unlike_sites_e": {"Zr1": 1.65, "Zr2": 1.6, "Te1": -1.01, "Te2": -1.0, "Te3": -0.87}, "mean_basin_volumes_Å3": {"Zr": 15.3, "Te": 37.0, "Se": 25.6}}, "ground_state": {"method": "r²SCAN+rVV10", "program": "our DFT code", "energy_above_hull_meV_per_atom": 77, "magnetic_order": "none"}, "run_times": {"this_property": ["Our DFT code, r²SCAN+rVV10 single point with Bader charges (10 atoms, 405 k-points): 34 s on 16 vCPUs (Intel Xeon)."]}}